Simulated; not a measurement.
{"formula": "SrYPt2Zn2", "space_group": "P-3m1", "property": "Bader charges", "method": {"name": "r²SCAN, with Bader's analysis of the density", "program": "our DFT code", "known_error": "In our tests on over 100 crystals, our DFT code's and VASP's mean charges of an element differed by 0.01 e in the median, and by about 0.3 e at most, in perchlorates, where our DFT code's match a calculation with all the electrons."}, "notes": ["A Bader charge is not an oxidation state: in a salt it's usually smaller, and in an alloy it also counts how the atoms share the space.", "Our own script averages the atoms' charges, and gives any maximum of the density on a bond between two like atoms of a non-metal or metalloid to those atoms.", "Electrons between the atoms, as in an electride, count as an atom's unless the density has a maximum there.", "The values leave out spin–orbit coupling."], "values": {"mean_charges_e": {"Sr": 1.42, "Y": 1.79, "Pt": -1.6, "Zn": 0.0}, "mean_basin_volumes_Å3": {"Sr": 19.8, "Y": 14.7, "Pt": 30.5, "Zn": 17.7}}, "structure": {"cell": {"a": 4.39, "c": 7.838}, "sites": [["Sr", "1a", 0, 0, 0], ["Y", "1b", 0, 0, 0.5], ["Pt", "2d", "1/3", "2/3", 0.2905], ["Zn", "2d", "1/3", "2/3", 0.7194]], "relaxed_in": "r²SCAN", "starting_structure": "a calculated one from the Alexandria database"}, "ground_state": {"method": "r²SCAN", "program": "our DFT code", "energy_above_hull_meV_per_atom": 21, "magnetic_order": "none"}, "run_times": {"this_property": ["Our DFT code, r²SCAN single point with Bader charges (6 atoms, 847 k-points): 20 s on 4 vCPUs (AMD EPYC)."]}}